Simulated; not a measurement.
{"formula": "Ni11Ge2Te4", "space_group": "P4mm", "property": "Bader charges", "method": {"name": "r²SCAN+rVV10, with Bader's analysis of the density", "program": "our DFT code", "known_error": "In our tests on over 100 crystals, our DFT code's and VASP's mean charges of an element differed by 0.01 e in the median, and by about 0.3 e at most, in perchlorates, where our DFT code's match a calculation with all the electrons."}, "notes": ["Sites are numbered by element in the order of the structure's list, and are given only where an element's atoms differ by 0.05 e or more.", "A Bader charge is not an oxidation state: in a salt it's usually smaller, and in an alloy it also counts how the atoms share the space.", "Our own script averages the atoms' charges, and gives any maximum of the density on a bond between two like atoms of a non-metal or metalloid to those atoms.", "Electrons between the atoms, as in an electride, count as an atom's unless the density has a maximum there.", "The values leave out spin–orbit coupling."], "caution": "The crystal's structure or ground state is in some doubt; see the notes after the results.", "structure": {"cell": {"a": 3.672, "c": 18.973}, "sites": [["Ni", "1a", 0, 0, 0], ["Ni", "1a", 0, 0, 0.3057], ["Ni", "1b", 0.5, 0.5, 0.4966], ["Ni", "2c", 0.5, 0, 0.0869], ["Ni", "2c", 0.5, 0, 0.409], ["Ni", "2c", 0.5, 0, 0.5834], ["Ni", "2c", 0.5, 0, 0.9133], ["Ge", "1a", 0, 0, 0.4954], ["Ge", "1b", 0.5, 0.5, 0.0001], ["Te", "1a", 0, 0, 0.174], ["Te", "1a", 0, 0, 0.8249], ["Te", "1b", 0.5, 0.5, 0.3152], ["Te", "1b", 0.5, 0.5, 0.6719]], "relaxed_in": "r²SCAN+rVV10", "starting_structure": "a calculated one from the Materials Project"}, "values": {"mean_charges_e": {"Ni": -0.02, "Ge": 0.19, "Te": -0.05}, "charges_of_unlike_sites_e": {"Ni1": -0.04, "Ni2": 0.05, "Ni3": -0.04, "Ni4": -0.02, "Ni5": -0.03, "Ni6": -0.01, "Ni7": -0.02}, "mean_basin_volumes_Å3": {"Ni": 11.3, "Ge": 12.6, "Te": 26.6}}, "ground_state": {"method": "r²SCAN+rVV10", "program": "our DFT code", "energy_above_hull_meV_per_atom": 22, "magnetic_order": "ferrimagnetic", "kind_of_order_is_decided_in_this_method": false}, "notes_on_the_results": {"notes": ["The remaining notes are on the crystal's structure and ground state.", "The magnetic order is undecided, since the lowest states are too close to rank with confidence. DFT often gives a metal weak moments that the real one lacks, so this one's may not be real."]}, "run_times": {"this_property": ["Our DFT code, r²SCAN+rVV10 single point with Bader charges (17 atoms, 392 k-points, spin-polarised): 5.0 min on 16 vCPUs (Intel Xeon)."]}}